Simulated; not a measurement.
{"title": "an adsorbed MoO₂ taking Cl from the terrace, and leaving as MoO₂Cl, on Mo(110) with 4 Cl on the cell's terrace", "sort": "a metal adatom's uptake of a ligand, and its desorption", "process": "chemical etching, by neutral molecules or atoms in a vacuum, with no ions, light or solvent", "equation": "*MoO₂ + *Cl → MoO₂Cl(g)", "notation": "A star marks an atom or group that is bound to the metal, and (g) one molecule in the gas. The adatom is written with every ligand that touches it, whether or not that also touches the terrace.", "surface": "Mo(110), with one Mo adatom as *MoO₂, and 4 further Cl on the terrace in each cell (3.6 per nm²). A learned potential relaxed 240 arrangements, and DFT 3 of the lowest that have just those ligands on the adatom, a further Cl near it and a whole terrace. The lowest that kept those ligands and the terrace in DFT is used, and another form may be lower.", "series": [{"series": "A metal's adatom takes a ligand from the terrace and desorbs (the element that it takes: Cl; the atoms of that element that it already has: 0; its other ligands, which are O atoms: 2; the atoms of that element on the cell's terrace: 4)", "what_changes": "the metal and its face", "here": "Mo on Mo(110)"}, {"series": "A metal's adatom takes a ligand from the terrace and desorbs (the metal and its face: Mo on Mo(110); the atoms of that element that it already has: 0; its other ligands, which are O atoms: 2; the atoms of that element on the cell's terrace: 4)", "what_changes": "the element that it takes", "here": "Cl"}, {"series": "A metal's adatom takes a ligand from the terrace and desorbs (the metal and its face: Mo on Mo(110); the element that it takes: Cl; its other ligands, which are O atoms: 2; the atoms of that element on the cell's terrace: 4)", "what_changes": "the atoms of that element that it already has", "here": 0}, {"series": "A metal's adatom takes a ligand from the terrace and desorbs (the metal and its face: Mo on Mo(110); the element that it takes: Cl; the atoms of that element that it already has: 0; the atoms of that element on the cell's terrace: 4)", "what_changes": "its other ligands, which are O atoms", "here": 2}, {"series": "A metal's adatom takes a ligand from the terrace and desorbs (the metal and its face: Mo on Mo(110); the element that it takes: Cl; the atoms of that element that it already has: 0; its other ligands, which are O atoms: 2)", "what_changes": "the atoms of that element on the cell's terrace", "here": 4}], "method": {"slab": "The slab was cut from the bulk crystal, with 4 atomic layers. The lowest 2 are held at the bulk's places. For this record DFT relaxed all but the 32 held atoms of the slab's 71 (Mo₆₅O₂Cl₄), in a periodic cell of 10.89 by 10.89 Å at 109° (1.12 nm²) that is 22.5 Å high.", "dft": "Plane-wave PAW DFT, with a cutoff of 540 eV (around which the plane waves fade out), a 3×3 mesh of k-points centred on Γ, Gaussian smearing of 0.2 eV and a dipole correction. Each gas is one molecule in a box, at the same cutoff. Structures were converged on r²SCAN+rVV10's own forces, to 0.03 eV/Å unless a doubt says otherwise, by our optimiser, in which a learned potential only chooses the next point. Each energy is then a single point with a search for lower electronic states, magnetic ones included. The values in rev-vdW-DF2 and RPBE are such single points on r²SCAN+rVV10's structures, and not those methods' own minima or saddles. RPBE has no dispersion term, so can put a state that dispersion binds, as it does a large adsorbed molecule, far too high.", "search": "Paths were searched with the potential PET-MAD (PET-MAD-S 1.6, learned from r²SCAN without spin), with D3(BJ) added. From 6 choices of reacting atoms it relaxed 384 poses with the bonds half made, tried to climb from 9 of them to saddles, and drove the bonds from 40 other starts, and found 43 paths, repeats included. The choices were of these sorts: with Cl pulled along the terrace; with Cl pulled off the terrace. 8 of the lowest paths were then tried in DFT. The record gives the lowest, preferring those without side reactions. Each saddle has a negative curvature in DFT, and was followed down on both sides. A lower path, or another reaction altogether, may exist. Beside those counts, a second search from 44 new starts, with another learned potential, offered DFT two further paths. A further search with the first potential set a terrace's Cl down all around the group, and pulled it in from 8 places where it came to rest. That gave no path, or none that looked clearly better, for DFT to follow. The path leaves out a move of over 1 Å on the terrace. So a learned potential tried 261 hops, turns and uptakes, in search of a whole route, with any minima that the terrace's symmetry or an exchange of like atoms relates taken as one. DFT sized 1 route, by a few steps of relaxation at new minima, and across the proposed modes of new saddles.", "zero_point_terms": "They are harmonic, from the vibrations of 7 atoms at and around the reacting bonds, with all the others held.", "warnings": "The optimiser's points go through the program's interface for dynamics, which can warn of a trajectory's energy whenever the search jumps to an unrelated structure. A real change of electronic state at a given structure shows against its single point, and is then listed as a doubt."}, "known_errors": ["This sort of step hasn't been checked against measurements. In a related check of 14 measured bonds of H, O, Cl and I atoms to metals, r²SCAN+rVV10 overbound by a mean 12% (28% in the four with a halogen), where RPBE erred by 5%.", "In 25 such steps whose site and path were searched again, from other seeds and harder, the barrier moved by a mean 0.09 eV (16%). It fell by 0.1 to 0.2 eV in four, and rose by 0.1 to 0.5 eV in six. ", "Energies are electronic ones, extrapolated to no smearing, with no zero-point, thermal or entropy terms and no spin–orbit coupling. They hold for this slab and coverage, and the slab's size wasn't varied for this case.", "The adatom stands for one that a step edge, an ion or earlier etching has supplied, and the cost of making it isn't included. Real metals often etch through a thicker reacted layer, or as dimers and trimers, which weren't calculated."], "doubts": ["The leaving molecule has an open shell, for which semilocal DFT without spin–orbit coupling is less sure. That bears only on the energies to the gas."], "reacting_bonds": {"mechanism_searched": "The adatom binds one more Cl, which may also stay bound to the terrace. The path ends at the adsorbed MoO₂Cl, if that has a minimum, and the desorption is then given only as an energy.", "bonds_to_form": ["Mo65–Cl68"], "bonds_free_to_break_or_stay": ["Mo51–Cl68", "Mo62–Cl68"]}, "outcome": "One saddle was found on the path. The step's largest rise is from the surface before the step to the products apart. The barrier counts from before a move of 1.5 Å to the path's start, whose own saddle wasn't located. At the path's end the new ligand is clear of the terrace.", "values": [{"quantity": "barrier", "definition": "The energy of the saddle less that of the surface before the step. The path itself starts 0.13 eV above the latter, and no saddle between those two was converged.", "eV": {"r²SCAN+rVV10": 0.6, "rev-vdW-DF2": 0.58, "RPBE": 0.32}, "agreement": "The slab's 2 methods with dispersion span 0.02 eV, or 3% of r²SCAN+rVV10's value.", "zero_point_term_to_add_eV": {"r²SCAN+rVV10": -0.01}}, {"quantity": "reverse barrier", "definition": "The energy of the saddle less that of the path's end.", "eV": {"r²SCAN+rVV10": 0.16, "rev-vdW-DF2": 0.18, "RPBE": 0.27}, "agreement": "The slab's 2 methods with dispersion span 0.02 eV, or 12% of r²SCAN+rVV10's value.", "zero_point_term_to_add_eV": {"r²SCAN+rVV10": 0.0}}, {"quantity": "largest rise", "definition": "Each method's own largest rise from one state to a later one, between the reactants and the products, among the states that it calculated. In r²SCAN+rVV10 it's from the surface before the step to the products apart.", "eV": {"r²SCAN+rVV10": 6.22, "rev-vdW-DF2": 5.71, "RPBE": 3.69}, "agreement": "The slab's 2 methods with dispersion span 0.51 eV, or 8% of r²SCAN+rVV10's value.", "zero_point_term_to_add_eV": {"r²SCAN+rVV10": -0.02}}, {"quantity": "reaction energy", "definition": "The energy of the products apart less that of the surface before the step. It's negative where the step releases energy. The surface after is the lowest of 3 relaxed forms.", "eV": {"r²SCAN+rVV10": 6.22, "rev-vdW-DF2": 5.71, "RPBE": 3.69}, "agreement": "The slab's 2 methods with dispersion agree on the sign, and span 0.51 eV, or 8% of r²SCAN+rVV10's value. RPBE, without dispersion, has the same sign as r²SCAN+rVV10.", "zero_point_term_to_add_eV": {"r²SCAN+rVV10": -0.02}}, {"quantity": "reaction energy before anything leaves", "definition": "The energy of the path's end less that of the surface before the step. The path's end may not be the adsorbed product's lowest form.", "eV": {"r²SCAN+rVV10": 0.44, "rev-vdW-DF2": 0.4, "RPBE": 0.05}, "agreement": "The slab's 2 methods with dispersion agree on the sign, and span 0.04 eV, or 9% of r²SCAN+rVV10's value. RPBE, without dispersion, has the same sign as r²SCAN+rVV10.", "zero_point_term_to_add_eV": {"r²SCAN+rVV10": -0.01}}, {"quantity": "desorption energy of what leaves", "definition": "The energy of the products apart less that of the path's end. It includes the surface's relaxation afterwards, and no barrier to it was searched for. The path's end may not be the adsorbed product's lowest form.", "eV": {"r²SCAN+rVV10": 5.79, "rev-vdW-DF2": 5.31, "RPBE": 3.64}, "agreement": "The slab's 2 methods with dispersion agree on the sign, and span 0.48 eV, or 8% of r²SCAN+rVV10's value. RPBE, without dispersion, has the same sign as r²SCAN+rVV10.", "zero_point_term_to_add_eV": {"r²SCAN+rVV10": -0.01}}, {"quantity": "reaction energy to the lowest adsorbed product found", "definition": "The energy of the lowest adsorbed product of a separate search, to which no path was calculated, less that of the surface before the step. In it the adatom is on 4 terrace atoms, and has O at 2.17 Å (on 3 terrace atoms), O at 2.17 Å (on 3 terrace atoms) and Cl at 2.34 Å (on 1 terrace atom).", "eV": {"r²SCAN+rVV10": 0.17, "rev-vdW-DF2": 0.16, "RPBE": 0.02}, "agreement": "The slab's 2 methods with dispersion agree on the sign, and span 0.01 eV, or 6% of r²SCAN+rVV10's value."}, {"quantity": "desorption energy from the lowest adsorbed product found", "definition": "The energy of the products apart less that of this adsorbed product. No barrier to it was searched for.", "eV": {"r²SCAN+rVV10": 6.06, "rev-vdW-DF2": 5.55, "RPBE": 3.67}, "agreement": "The slab's 2 methods with dispersion agree on the sign, and span 0.51 eV, or 8% of r²SCAN+rVV10's value. RPBE, without dispersion, has the same sign as r²SCAN+rVV10."}], "rate_constants": {"about": "log₁₀ of rates in s⁻¹ over one saddle at one site, by harmonic transition-state theory. Each takes its method's energies, and r²SCAN+rVV10's quantum vibrations of the atoms that the zero-point terms cover, with those under 50 cm⁻¹ raised to that. The spread is that of the methods with dispersion. It isn't the whole error, since tunnelling, other paths, anharmonic motion and the other atoms' entropy are left out. None is given where a barrier is too low for the theory, or from a molecule that the method binds by under 3kT. They haven't been checked against measurements, and aren't rates of growth or etching.", "tables": [{"of": "From the surface before the step over the saddle. The products lie above this saddle, so the whole step can be far slower.", "rates": [{"celsius": 25, "log10_per_second": {"r²SCAN+rVV10": 2.6, "rev-vdW-DF2": 2.9, "RPBE": 7.3}, "spread_in_decades": 0.3}, {"celsius": 250, "log10_per_second": {"r²SCAN+rVV10": 6.9, "rev-vdW-DF2": 7.1, "RPBE": 9.6}, "spread_in_decades": 0.2}, {"celsius": 600, "log10_per_second": {"r²SCAN+rVV10": 9.2, "rev-vdW-DF2": 9.4, "RPBE": 10.9}, "spread_in_decades": 0.2}]}, {"of": "Backwards from the path's end over the saddle.", "rates": [{"celsius": 25, "log10_per_second": {"r²SCAN+rVV10": 9.2, "rev-vdW-DF2": 9.0, "RPBE": 7.4}, "spread_in_decades": 0.2}, {"celsius": 250, "log10_per_second": {"r²SCAN+rVV10": 10.4, "rev-vdW-DF2": 10.3, "RPBE": 9.4}, "spread_in_decades": 0.1}, {"celsius": 600, "log10_per_second": {"r²SCAN+rVV10": 11.1, "rev-vdW-DF2": 11.0, "RPBE": 10.4}, "spread_in_decades": 0.1}]}]}, "notes": ["In the surface after the step the other adsorbed Cl atoms are in the lowest arrangement that was relaxed for this record, so the energies to the gas include their rearranging."], "states": {"about": "All of these are r²SCAN+rVV10's, unless a key names another method. An atom's number is its place in the cell, and a bonded neighbour is any atom within about 1.3 times the sum of the covalent radii, which at a saddle can be a mere contact. Energies count from the surface before the step, with any arriving gas far away. An imaginary wavenumber is from DFT's curvature along a direction that the optimiser's model gave, so its size is a lower limit. Atoms' moments are Hirshfeld's. Where a molecule has no bound empty level, its LUMO is a state of its box. A d band's centre is taken from 10 eV below the Fermi level to 5 eV above. The dipole is the whole cell's, and is positive where its positive end is on top.", "in_order": [{"state": "the surface before the step", "is": "a minimum", "energy_eV": 0.0, "lengths_Å": {"Mo65–Cl68": 4.82, "Mo51–Cl68": 2.51, "Mo62–Cl68": 2.66}, "bonded_neighbours_Å": {"Mo51": "Cl68 2.51, 10 Mo at 2.63 to 3.27", "Mo62": "10 Mo at 2.62 to 3.27, Cl71 2.63, Cl68 2.66", "Mo65": "O67 2.14, O66 2.16, Mo49 2.41, Mo64 2.41, Mo52 2.76, Mo61 2.78", "Cl68": "Mo63 2.51, Mo51 2.51, Mo62 2.66"}, "bader_charges_e": {"Mo51": 0.13, "Mo62": 0.2, "Mo65": 0.49, "Cl68": -0.64}, "work_function_eV": 4.16, "d_band_centres_from_the_fermi_level_eV": {"Mo51": -0.52, "Mo62": -0.49, "Mo65": -0.22}, "dipole_e_Å": 0.4}, {"state": "the path's start", "is": "a minimum", "energy_eV": 0.13, "lengths_Å": {"Mo65–Cl68": 3.51, "Mo51–Cl68": 2.47, "Mo62–Cl68": 4.0}, "other_bonds_since_the_reactants": "Mo52–Cl68 formed"}, {"state": "the saddle", "is": "a saddle", "energy_eV": 0.6, "lengths_Å": {"Mo65–Cl68": 2.37, "Mo51–Cl68": 4.09, "Mo62–Cl68": 5.76}, "angles_deg": {"Mo51–Cl68–Mo65": 92, "Mo62–Cl68–Mo65": 100}, "imaginary_wavenumber_per_cm": 75, "bonded_neighbours_Å": {"Mo51": "10 Mo at 2.61 to 3.22", "Mo62": "Cl71 2.57, 10 Mo at 2.61 to 3.22", "Mo65": "O66 2.08, O67 2.19, Cl68 2.37, Mo64 2.43, Mo49 2.53, Mo52 2.64, Mo61 3.03", "Cl68": "Mo65 2.37"}, "bader_charges_e": {"Mo51": -0.03, "Mo62": 0.07, "Mo65": 0.9, "Cl68": -0.61}, "work_function_eV": 4.75, "dipole_e_Å": 0.03, "other_bonds_since_the_reactants": "Mo63–Cl68 parted"}, {"state": "the path's end", "is": "a minimum", "energy_eV": 0.44, "lengths_Å": {"Mo65–Cl68": 2.3, "Mo51–Cl68": 5.84, "Mo62–Cl68": 6.56}, "bonded_neighbours_Å": {"Mo51": "10 Mo at 2.61 to 3.23", "Mo62": "Cl71 2.57, 10 Mo at 2.60 to 3.23", "Mo65": "O66 2.14, O67 2.16, Cl68 2.30, Mo64 2.47, Mo49 2.50, Mo52 2.73, Mo61 2.90", "Cl68": "Mo65 2.30"}, "bader_charges_e": {"Mo51": -0.06, "Mo62": 0.07, "Mo65": 0.94, "Cl68": -0.57}, "work_function_eV": 5.16, "dipole_e_Å": -0.22, "other_bonds_since_the_reactants": "Mo63–Cl68 parted"}, {"state": "the surface after the step", "is": "a minimum", "bonded_neighbours_Å": {"Mo51": "Cl71 2.57, 10 Mo at 2.61 to 3.15", "Mo62": "Cl71 2.57, 10 Mo at 2.61 to 3.15"}, "bader_charges_e": {"Mo51": 0.12, "Mo62": 0.12}, "work_function_eV": 4.55, "dipole_e_Å": 0.17}, {"state": "the leaving gas", "is": "a molecule of MoO₂Cl", "lengths_Å": {"Mo65–Cl68": 2.26}, "bonded_neighbours_Å": {"Mo65": "O67 1.68, O66 1.68, Cl68 2.26", "Cl68": "Mo65 2.26"}, "bader_charges_e": {"Mo65": 2.11, "Cl68": -0.53}, "moments_muB": {"molecule": 1.0, "Mo65": 0.95}, "homo_lumo_gap_eV": {"r²SCAN+rVV10": 1.95}}]}, "structures": {"about": "Positions in Å of the reacting groups and the atoms that hold them, with the vacuum along +z. The minima and saddles are r²SCAN+rVV10's. The slab is periodic in its plane, so two bonded atoms may be printed a cell apart.", "the path's start": "Mo49 3.59 5.20 12.56; Mo51 5.48 0.02 12.61; Mo52 4.53 2.58 12.75; Mo53 6.27 5.09 12.71; Mo60 -0.91 2.69 12.75; Mo61 0.91 5.11 12.68; Mo62 0.03 7.61 12.60; Mo63 2.71 0.05 12.62; Mo64 1.81 2.52 12.57; Mo65 2.73 3.86 14.35; O66 0.63 3.53 14.02; O67 4.82 4.29 14.04; Cl68 4.26 0.72 14.65", "the saddle": "Mo49 3.53 5.19 12.58; Mo51 5.41 0.07 12.57; Mo52 4.55 2.56 12.76; Mo53 6.29 5.11 12.71; Mo60 -0.90 2.67 12.75; Mo61 0.88 5.13 12.67; Mo62 0.03 7.64 12.61; Mo63 2.74 0.01 12.57; Mo64 1.85 2.49 12.55; Mo65 2.83 3.64 14.45; O66 0.80 3.55 14.04; O67 4.86 4.31 13.95; Cl68 4.04 2.13 15.82", "the path's end": "Mo49 3.56 5.20 12.55; Mo51 5.41 0.08 12.58; Mo52 4.55 2.57 12.72; Mo53 6.28 5.10 12.71; Mo60 -0.90 2.68 12.76; Mo61 0.91 5.11 12.68; Mo62 0.03 7.63 12.61; Mo63 2.74 0.01 12.58; Mo64 1.86 2.47 12.55; Mo65 2.79 3.76 14.43; O66 0.71 3.50 13.98; O67 4.83 4.27 13.97; Cl68 2.98 3.44 16.70"}, "run_times": ["search for an adatom's site with the learned potential PET-MAD and D3(BJ), 2 runs (71 atoms): 837 to 1,236 s each on 16 vCPUs (AMD EPYC).", "r²SCAN+rVV10 relaxation, with the learned potential PET-MAD choosing the steps, 11 runs (67 to 71 atoms): 159 to 304 s each on 16 vCPUs (AMD EPYC).", "r²SCAN+rVV10 single point, with a search for lower electronic states, 13 runs (67 to 71 atoms): 605 to 943 s each on 16 vCPUs (AMD EPYC, Intel Xeon).", "r²SCAN+rVV10 relaxations of a molecule in the DFT code, from several shapes and spins (4 atoms): 362 s on 8 vCPUs (AMD EPYC).", "starts for a second search with the learned potential PET-MAD and D3(BJ), 2 runs (71 atoms): 205 to 312 s each on 8 vCPUs (AMD EPYC, Intel Xeon).", "searches for saddles and their ends with a learned potential, and not DFT, 7 runs (71 atoms): 34 to 119 s each on one shared H100.", "single points on a second search's paths with the learned potential PET-MAD and D3(BJ), 2 runs (71 atoms): 87 to 106 s each on 4 vCPUs (AMD EPYC).", "search for the step's paths with the learned potential PET-MAD and D3(BJ), 2 runs (71 atoms): 904 to 1,546 s each on 16 vCPUs (Intel Xeon).", "r²SCAN+rVV10 search for saddles and their ends in the DFT code, with the learned potential PET-MAD choosing the steps (71 atoms): 4,812 s on 16 vCPUs (AMD EPYC).", "relaxations with the learned potential PET-MAD and D3(BJ) (67 atoms): 284 s on 8 vCPUs (AMD EPYC).", "r²SCAN+rVV10 relaxation of a molecule in the DFT code, with the learned potential PET-MAD choosing the steps, 2 runs (4 atoms): 76 to 93 s each on 8 vCPUs (AMD EPYC).", "r²SCAN+rVV10 single point of a molecule in the DFT code, with a search for lower electronic states, 2 runs (4 atoms): 48 to 51 s each on 8 vCPUs (AMD EPYC).", "rev-vdW-DF2 single point of a molecule in the DFT code, with a search for lower electronic states (4 atoms): 40 s on 8 vCPUs (AMD EPYC).", "RPBE single point of a molecule in the DFT code, with a search for lower electronic states (4 atoms): 21 s on 8 vCPUs (AMD EPYC).", "rev-vdW-DF2 single point, with a search for lower electronic states, 2 runs (71 atoms): 330 to 404 s each on 16 vCPUs (AMD EPYC).", "RPBE single point, with a search for lower electronic states, 2 runs (71 atoms): 296 to 347 s each on 16 vCPUs (AMD EPYC, Intel Xeon).", "rev-vdW-DF2 single points on 3 structures in the DFT code, with a search for lower electronic states (71 atoms): 1,110 s on 16 vCPUs (AMD EPYC).", "RPBE single points on 3 structures in the DFT code, with a search for lower electronic states (71 atoms): 1,173 s on 16 vCPUs (AMD EPYC).", "r²SCAN+rVV10 force constants by finite differences in the DFT code, 4 runs (67 to 71 atoms): 682 to 2,747 s each on 16 vCPUs (AMD EPYC, Intel Xeon).", "r²SCAN+rVV10 force constants by finite differences in the DFT code (4 atoms): 230 s on 8 vCPUs (AMD EPYC).", "search for paths from an adatom's other sides with the learned potential PET-MAD and D3(BJ) (71 atoms): 788 s on 16 vCPUs (AMD EPYC).", "relaxations with a learned potential, and not DFT (71 atoms): 1 s on one shared H100.", "r²SCAN+rVV10 rough relaxation of a proposed saddle across its mode in the DFT code, with the learned potential PET-MAD choosing the steps, 4 runs (71 atoms): 83 to 140 s each on 16 vCPUs (AMD EPYC, Intel Xeon).", "r²SCAN+rVV10 rough relaxation of a proposed minimum in the DFT code, with the learned potential PET-MAD choosing the steps, 3 runs (71 atoms): 108 to 294 s each on 16 vCPUs (AMD EPYC, Intel Xeon)."]}